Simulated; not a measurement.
{"formula": "AgGaTe2", "space_group": "I-42d", "property": "the optical frequencies, with the atoms that move in each", "method": {"name": "lattice dynamics at Γ, starting from the crystal as relaxed in vdW-DF-cx", "program": "VASP 6.6.1", "run_in": "vdW-DF-cx", "as_run": ["VASP calculated the vibrations at Γ from displacements in vdW-DF-cx, for the relaxed crystal."], "in_general": "The harmonic frequencies at the zone centre of the primitive cell are calculated in the ground state's own method and magnetic order, for a metal or an insulator. They leave out the longitudinal shift, anharmonicity and the rest of the zone, so they can't show that a crystal is stable. Against 15 or more crystals' measurements, r²SCAN's and HSE06's highest frequency was typically 2 or 3% off, more if soft. Our DFT code gives the force constants, or VASP the forces on displaced atoms, from which our own scripts take them. The scripts impose the crystal's symmetry and the acoustic sum rule, and find the modes."}, "notes": ["VASP calculated the vibrations at Γ from displacements in vdW-DF-cx, for the relaxed crystal."], "values": {"lowest_optical_vibration_at_Γ_in_cm⁻¹": 24, "highest_vibration_at_Γ_without_the_longitudinal_shift_in_cm⁻¹": 199}, "structure": {"cell": {"a": 6.32, "c": 12.101}, "sites": [["Ag", "4a", 0, 0, 0], ["Ga", "4b", 0, 0, 0.5], ["Te", "8d", 0.264, 0.25, 0.125]], "relaxed_in": "vdW-DF-cx", "starting_structure": "a measured one from the Crystallography Open Database"}, "notes_on_the_results": {"notes": ["Optical vibrations at Γ in cm⁻¹, each with the element that has the largest share of its kinetic energy: 24 (×2, 51% Ag), 49 (38% Te), 55 (58% Ag), 60 (×2, 52% Te), 117 (×2, 65% Ag), 125 (100% Te), 126 (100% Te), 130 (43% Te), 136 (100% Te), 138 (59% Te), 142 (×2, 57% Te), 192 (×2, 60% Ga), 192 (57% Ga), 198 (74% Ga), 199 (×2, 74% Ga). In a polar crystal these are the transverse frequencies.", "Each element's frequency in cm⁻¹, if one of its atoms moved in every primitive cell, all in step, with the other atoms held, as a root mean square over sites and directions: Ag 95, Ga 165 and Te 122. The root mean square of all the frequencies at Γ, with the three acoustic ones as zero, is 129 cm⁻¹."]}, "run_times": {"this_calculation": ["VASP, vdW-DF-cx forces in one displaced cell for Γ phonons, 14 runs (8 atoms): from 2.8 min (147 k-points) to 20 min (800 k-points) on 16 vCPUs, summing to 2.1 h."]}}